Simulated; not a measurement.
{"formula": "Sc2S3", "space_group": "C2/m", "property": "Seebeck coefficient against doping and temperature", "of": {"carriers": "electrons"}, "method": {"name": "Boltzmann equation at a constant relaxation time, on HSE06's bands with spin–orbit coupling, as our own script fitted them to its levels and r²SCAN's", "program": "The DFT code and BoltzTraP2 26.3.1", "known_error": "In our only tests with gaps over 1 eV in r²SCAN, on three oxides and TiCoSb, whose gaps reach 2.2 eV, it fell short of all 14 measured coefficients, typically by a third."}, "notes": ["BoltzTraP2 interpolated the bands from 424 k-points that symmetry leaves distinct, and misses further points near the edges by about 1 meV.", "Each mass is that of one parabolic band with as many electrons and the same conductivity or Seebeck coefficient.", "The values without an axis are for grains of all orientations side by side. In so low a symmetry the axes are the conductivity's principal ones, which are found anew at each doping and temperature.", "While one sign of carrier conducts, the coefficient depends on how the relaxation time changes with energy, and not on its length. The second set of values has scattering in proportion to the density of states, which in doped crystals missed measurements by more, nearly always falling short, and sometimes had the wrong sign.", "The highest power factor is sought among the dopings of 10¹⁷ to 10²¹ per cm³ that give the coefficient the carriers' own sign, and leave the Fermi level within 0.5 eV of the gap.", "Doping only moves the Fermi level in the static crystal's bands, which is crude at 10²¹ per cm³. Phonon drag and polarons are left out, and whether the crystal can be so doped or so heated isn't calculated.", "The remaining notes are on the crystal's structure and ground state.", "The gap in r²SCAN is typically 20 to 30% too narrow, by our tests."], "caution": "Some of these results are doubtful; see the notes after them.", "values": {"net_doping_per_cm3": [1e+18, 1e+19, 1e+20, 1e+21], "seebeck_coefficient_microvolt_per_K": {"300 K": [-493, -302, -139, -33], "600 K": [-602, -404, -216, -66], "900 K": [-656, -458, -264, -96]}, "seebeck_coefficient_with_scattering_by_density_of_states_microvolt_per_K": {"300 K": [-392, -207, -85, -18], "600 K": [-520, -326, -154, -37], "900 K": [-587, -390, -204, -58]}, "seebeck_coefficient_by_axis_microvolt_per_K": {"best conducting": {"300 K": [-481, -291, -133, -37], "600 K": [-596, -400, -214, -73], "900 K": [-656, -459, -266, -102]}, "second": {"300 K": [-481, -290, -131, -34], "600 K": [-589, -392, -206, -64], "900 K": [-644, -446, -252, -94]}, "third": {"300 K": [-549, -351, -158, -27], "600 K": [-627, -429, -233, -57], "900 K": [-670, -472, -275, -88]}}, "conductivity_over_relaxation_time_1e18_per_ohm_m_s": {"300 K": [0.061, 0.61, 5.9, 48], "600 K": [0.057, 0.57, 5.6, 46], "900 K": [0.053, 0.53, 5.2, 44]}, "conductivity_over_relaxation_time_by_axis_1e18_per_ohm_m_s": {"best conducting": {"300 K": [0.078, 0.77, 6.9, 56], "600 K": [0.068, 0.67, 6.5, 55], "900 K": [0.062, 0.62, 6.1, 53]}, "second": {"300 K": [0.072, 0.7, 6.3, 45], "600 K": [0.061, 0.6, 5.7, 42], "900 K": [0.053, 0.53, 5.1, 40]}, "third": {"300 K": [0.034, 0.35, 4.4, 43], "600 K": [0.043, 0.43, 4.5, 41], "900 K": [0.044, 0.44, 4.4, 39]}}, "undoped_seebeck_coefficient_microvolt_per_K": {"900 K": -305}, "undoped_seebeck_coefficient_with_scattering_by_density_of_states_microvolt_per_K": {"900 K": -349}, "undoped_seebeck_coefficient_by_axis_microvolt_per_K": {"best conducting": {"900 K": -396}, "second": {"900 K": -336}, "third": {"900 K": -161}}, "undoped_conductivity_over_relaxation_time_1e18_per_ohm_m_s": {"900 K": 6.5e-05}, "undoped_conductivity_over_relaxation_time_by_axis_1e18_per_ohm_m_s": {"best conducting": {"900 K": 7.2e-05}, "second": {"900 K": 6.3e-05}, "third": {"900 K": 5.9e-05}}, "undoped_carriers_of_each_sign_per_cm3": {"900 K": 770000000000000.0}, "fermi_level_above_the_conduction_band_bottom_eV": {"300 K": [-0.07, -0.01, 0.08, 0.29], "600 K": [-0.22, -0.09, 0.04, 0.29], "900 K": [-0.38, -0.2, -0.01, 0.27]}, "conductivity_mass_in_electron_masses": {"300 K": [0.46, 0.46, 0.48, 0.58], "600 K": [0.49, 0.49, 0.51, 0.61], "900 K": [0.53, 0.53, 0.54, 0.64]}, "seebeck_mass_in_electron_masses": {"300 K": [1.0, 1.0, 1.2, 1.1], "600 K": [1.2, 1.2, 1.2, 1.1], "900 K": [1.2, 1.2, 1.2, 1.1]}, "highest_power_factor_over_relaxation_time_1e10_W_per_m_K2_s": {"300 K": 11, "600 K": 30, "900 K": 48}, "doping_at_that_power_factor_per_cm3": {"300 K": 1e+20, "600 K": 3e+20, "900 K": 4e+20}, "seebeck_coefficient_at_that_power_factor_microvolt_per_K": {"300 K": -118, "600 K": -144, "900 K": -157}, "gap_of_these_bands_eV": 1.89}, "structure": {"cell": {"a": 6.404, "b": 11.076, "c": 6.37, "beta": 109.55}, "sites": [["Sc", "2a", 0, 0, 0], ["Sc", "2d", 0, 0.5, 0.5], ["Sc", "4g", 0, 0.3328, 0], ["S", "4i", 0.2622, 0, 0.7556], ["S", "8j", 0.2487, 0.338, 0.7595]], "relaxed_in": "r²SCAN", "starting_structure": "a calculated one from the Materials Project"}, "ground_state": {"method": "r²SCAN", "program": "dft", "energy_above_hull_meV_per_atom": 0, "magnetic_order": "none"}, "notes_on_the_results": {"notes": ["The bands are r²SCAN's, corrected by a fit to HSE06's own levels at 46 k-points. Near the edges the fit misses a point that is left out of it by about 2 meV, on average.", "The bands have a gap of 1.89 eV, against a gap of 1.29 eV in r²SCAN with spin–orbit coupling.", "Within 0.3 eV of their bottom, the conduction bands have minima at the zone-boundary point k = (0, 1, 0) (one valley) and at the zone-boundary point k = (0.5, 0.5, −0.5) (2 valleys, 0.04 eV higher). Here k is in the reciprocal axes of the conventional cell. Valleys with a barrier of under 15 meV between them count as one.", "The undoped values hang on the gap, and the coefficient above all on the assumption that electrons and holes have the same relaxation time. At 900 K they hold only for a perfect crystal, since a real one's defects can outnumber so few carriers. At 900 K the coefficient can be tens of μV/K off, since the sums count no state over 18 kT from the Fermi level. At 300 and 600 K the gap is too wide for the sums to give them."]}, "run_times": {"this_property": ["r²SCAN+SOC single point with band energies, 7 runs (10 atoms, 36 k-points): from 6 s (bands at 10 k-points) to 23 s (bands at 103 k-points) on 16 vCPUs (AMD EPYC), summing to 1.9 min.", "Gaussian-process model of a hybrid's correction to the bands, 3 runs: 1 s each on 4 vCPUs (Intel Xeon), summing to 3 s.", "HSE06+SOC single point with band energies, 2 runs (10 atoms, 3×3×3 k-mesh, light settings): 47 s (bands at 16 k-points) and 58 s (bands at 20 k-points) on 16 vCPUs (AMD EPYC).", "BoltzTraP2, band interpolation and Boltzmann transport (10 atoms, 7 bands, 424 irreducible k-points): 5 s on 4 vCPUs (Intel Xeon).", "BoltzTraP2, band interpolation and search for valleys (10 atoms, 7 bands, 424 irreducible k-points): 3 s on 4 vCPUs (Intel Xeon).", "Together these used 59 vCPU-minutes."]}}